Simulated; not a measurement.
{"formula": "Co4MnS8", "space_group": "C2/m", "property": "relaxed structure and formation energy", "method": {"name": "r²SCAN", "program": "dft", "known_error": "On magnetic metals in our tests, it missed measured formation enthalpies by 0.08 eV per atom and volumes by 2% on average. Its competing phases and elements may have used one too. Put on one zero, their energies agreed within 0.13 meV per atom in nine of ten, but about one magnetic run in fifty ended in another state."}, "notes": ["A learned potential took the relaxation's first steps, and DFT finished it. No distortion of lower symmetry was looked for, except any that an order of spins or orbitals brings, so the crystal may be unstable against one.", "The hull is built from a list of measured and predicted phases of these elements, in the same method. Most of those were relaxed by a learned potential and then loosely by DFT, which in a few left the potential's cell as it was.", "In our tests the cohesive energies of 22 transition metals missed by 0.4 eV per atom on average, and a compound carries its elements' errors in proportion.", "The states at the Fermi level are averaged over about 0.1 eV.", "A label such as Co1 counts that element's sites, in the structure's order.", "Our list of phases has no other structure of this formula, so none was compared.", "Without a U, r²SCAN can turn an insulating sulfide or selenide with moments into a metal, as r²SCAN did GaV₄S₈ in our tests, though most such metals had no gap in HSE06 either.", "r²SCAN can give a metal moments that are too large, or that the real one lacks, and can choose the wrong order."], "values": {"formation_energy_eV_per_atom": -0.527, "energy_above_hull_meV_per_atom": 57, "cohesive_energy_eV_per_atom": 4.05, "band_gap_eV": 0.0, "states_at_fermi_level_per_eV_per_atom": 0.37, "unenhanced_sommerfeld_coefficient_mJ_per_K2_per_mol_of_atoms": 0.88, "density_g_per_cm3": 4.48, "volume_Å3_per_atom": 15.59, "magnetic_order": "ferromagnetic", "kind_of_order_is_decided_in_this_method": true, "net_moment_μB_per_formula_unit": 3.26, "dimensions_of_bonding": 3, "is_polar": false, "nearest_neighbours_Å": {"Co–S": 2.2, "Mn–S": 2.39}, "neighbours": {"Co1": "6 S (2 at 2.20, 2 at 2.26 and 2 at 2.31 Å) [CoS₆ octahedron, angles 80 to 96°]", "Co2": "6 S at 2.20 to 2.32 Å and 1 Mn at 2.73 Å [CoS₆ octahedron, angles 83 to 99°]", "Mn": "6 S (2 at 2.39 and 4 at 2.41 Å) and 2 Co at 2.73 Å [MnS₆ octahedron, angles 86 to 94°]", "S1": "3 Co (2 at 2.31 and 1 at 2.32 Å) and 1 Mn at 2.39 Å", "S2": "3 Co at 2.20 Å", "S3": "3 Co (1 at 2.24, 1 at 2.26 and 1 at 2.28 Å) and 1 Mn at 2.41 Å"}, "shortest_distances_of_other_pairs_Å": {"Co–Co": 3.17}, "lowest_mixture_of_other_formulas": [{"formula": "CoS2", "space_group": "Pa-3", "share_of_atoms": 0.577, "formation_energy_eV_per_atom": -0.46, "structure_is_from": "the Materials Project"}, {"formula": "Co3S4", "space_group": "Fd-3m", "share_of_atoms": 0.269, "formation_energy_eV_per_atom": -0.541, "structure_is_from": "the Materials Project"}, {"formula": "MnS", "space_group": "F-43m", "share_of_atoms": 0.154, "formation_energy_eV_per_atom": -1.12, "structure_is_from": "the Materials Project"}], "energy_above_that_mixture_meV_per_atom": 57}, "structure": {"cell": {"a": 10.463, "b": 6.701, "c": 7.741, "beta": 131.69}, "sites": [["Co", "4g", 0, 0.2632, 0], ["Co", "4i", 0.2646, 0, 0.5073], ["Mn", "2c", 0, 0, 0.5], ["S", "4i", 0.0222, 0, 0.8284], ["S", "4i", 0.4674, 0, 0.1654], ["S", "8j", 0.2228, 0.2457, 0.6696]], "relaxed_in": "r²SCAN", "before_relaxation": {"source": "a calculated one from the Alexandria database", "space_group": "C2/m", "cell": {"a": 10.061, "b": 6.727, "c": 7.632, "beta": 130.51}, "sites": [["Co", "4g", 0, 0.2648, 0], ["Co", "4i", 0.2692, 0, 0.5085], ["Mn", "2c", 0, 0, 0.5], ["S", "4i", 0.0234, 0, 0.8261], ["S", "4i", 0.4619, 0, 0.1646], ["S", "8j", 0.218, 0.2437, 0.6682]]}}, "notes_on_the_results": {"notes": ["Through its 6 S, Co1 shares edges with 6 Co, and corners with 4 Mn. Through its 6 S, Co2 shares a face with 1 Mn, edges with 6 Co, and corners with 2 Mn. Through its 6 S, Mn shares faces with 2 Co, and corners with 12 Co.", "The formation energy is relative to ferromagnetic fcc Co (lower in r²SCAN than its usual form), antiferromagnetic δ-Mn (lower in r²SCAN than its usual form) and orthorhombic S₈.", "The MnS in the mixture lies 45 meV per atom below its usual form, which is in space group Fm-3m (COD 9008675).", "The relaxed crystal is itself among the listed phases, one from Alexandria."]}, "run_times": {"relaxation_and_ground_state": ["The learned potential PET-OMat, first guess at the structure, which DFT may not use (13 atoms): 11 s on 4 vCPUs (AMD EPYC).", "r²SCAN single point (13 atoms, 45 k-points, spin-polarised): 13 s on 4 vCPUs (AMD EPYC).", "r²SCAN single point, 26 runs (spin-polarised): from 10 s (13 atoms, 252 k-points, light settings) to 3.0 min (52 atoms, 112 k-points) on 16 vCPUs (AMD EPYC), summing to 13 min.", "r²SCAN relaxation (13 atoms, 192 k-points, spin-polarised, 7 steps): 25 s on 16 vCPUs (AMD EPYC).", "r²SCAN single point with band energies, 3 runs (13 atoms, 448 k-points, spin-polarised): from 22 s (bands at 30 k-points) to 77 s (bands at 334 k-points) on 16 vCPUs (AMD EPYC), summing to 2.1 min.", "Together these used 4.0 vCPU-hours."]}}